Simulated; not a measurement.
{"formula": "PbSe", "space_group": "Pm-3m", "property": "Raman spectrum", "method": {"name": "harmonic modes at Γ, from force constants by displacements in r²SCAN+rVV10", "program": "The DFT code, with our own scripts for the modes and their symmetries", "known_error": "In our tests on 8 metals, half of 23 measured Raman lines were met within 2.1%, but three were 13 to 15% off; none of those crystals had an imaginary mode at Γ."}, "notes": ["The k-points can move a metal's low modes far: in our tests a denser mesh raised one by half in one metal, and made a large imaginary one real in another.", "The vibrations are calculated without spin–orbit coupling, which can shift them with such heavy atoms."], "caution": "Some of these results are doubtful; see the notes after them.", "structure": {"cell": {"a": 3.739}, "sites": [["Pb", "1a", 0, 0, 0], ["Se", "1b", 0.5, 0.5, 0.5]], "relaxed_in": "r²SCAN+rVV10", "starting_structure": "a calculated one from the Materials Project"}, "values": {"lines_allowed_by_symmetry": 0, "strongest_line_cm-1": null, "strongest_line_percent_of_area": null, "strongest_line_efficiency_1e-9_per_cm_per_sr": null, "total_efficiency_1e-9_per_cm_per_sr": null, "lines": [], "optical_modes_by_where_symmetry_allows_them": {"infrared": "T1u"}}, "ground_state": {"method": "r²SCAN+rVV10", "program": "dft", "energy_above_hull_meV_per_atom": 238, "magnetic_order": "none"}, "notes_on_the_results": {"notes": ["There is no first-order Raman line. Weaker scattering by pairs of phonons isn't calculated.", "No strongest line or area counts as a value, since the structure is unstable as calculated.", "An imaginary frequency means that in r²SCAN+rVV10 the crystal would distort along that vibration. Moving the atoms along the vibration at 73i cm⁻¹ would lower the space group to P4mm, R3m or Amm2, or further, depending on how its components are combined.", "An imaginary mode, T1u at 73i cm⁻¹, isn't Raman-active, and so isn't among the lines.", "Its harmonic spectrum, by frozen waves, has a mode of 96i cm⁻¹ at M, so the crystal may distort at 0 K, and all of this is for the undistorted structure.", "The remaining notes are on the crystal's structure and ground state.", "The crystal lies 238 meV per atom above another structure of this formula, a measured one (COD 9011360) in space group Fm-3m.", "Spin–orbit coupling takes the ground state's density of states at the Fermi level from 0.31 to 0.41 per eV per atom."]}, "run_times": {"this_property": ["r²SCAN+rVV10 finite-difference Γ-point phonons with their ground state (2 atoms, 4,000 k-points): 16 s on 16 vCPUs (AMD EPYC)."]}}